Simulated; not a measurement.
{"formula": "NiCo5Se8", "space_group": "F-43m", "property": "magnetic moments under pressure", "method": {"name": "r²SCAN, from cells of slightly less and more volume with the shape and atoms relaxed, at 0 K", "program": "dft", "known_error": "In our tests of r²SCAN on three strongly magnetic metals, the net moment's fall with pressure was within 12% of the measured one in two of them, but three times too small in YFe₂, and in 29 crystals whose d ln m/d ln V was 1 or more, another meta-GGA found no magnetic order in half, and typically differed by a factor of two in the rest."}, "notes": ["The remaining notes are on the crystal's structure and ground state.", "Without a U, r²SCAN can turn an insulating sulfide or selenide with moments into a metal, as r²SCAN did GaV₄S₈ in our tests, though most such metals had no gap in HSE06 either.", "r²SCAN can give a metal moments that are too large, or that the real one lacks, and can choose the wrong order."], "values": {"log_moment_slope_with_log_volume": 3.39, "hydrostatic_bulk_modulus_GPa": 90.2}, "structure": {"cell": {"a": 9.9}, "sites": [["Ni", "4a", 0, 0, 0], ["Co", "4c", 0.25, 0.25, 0.25], ["Co", "16e", 0.6256, 0.6256, 0.6256], ["Se", "16e", 0.3858, 0.3858, 0.3858], ["Se", "16e", 0.8652, 0.8652, 0.8652]], "relaxed_in": "r²SCAN", "starting_structure": "a calculated one from the Alexandria database"}, "ground_state": {"method": "r²SCAN", "program": "dft", "energy_above_hull_meV_per_atom": 8, "magnetic_order": "ferrimagnetic"}, "notes_on_the_results": {"notes": ["With 2% less and more volume (steps of 0.02 in ln V), and the shape and atoms relaxed, in the same magnetic order, the pressure changes by +1.88 and −1.73 GPa, which is a bulk modulus of 90.2 GPa.", "The integral of the spin density's size, which is 0.25 μB per atom, changes by −7.29% when squeezed and by +6.27% when stretched, so d ln m/d ln V is 3.39. The net moment changes by +0.035 and −0.010 μB per formula unit."]}, "run_times": {"this_property": ["r²SCAN relaxation in a fixed cell, 3 runs (14 atoms, 7×7×7 k-mesh, spin-polarised): from 28 s to 32 s (both of those: 3 steps) on 16 vCPUs, summing to 92 s."]}}